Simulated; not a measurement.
{"material": "amorphous Al₆₅Ti₁₉La₁₆ oxide", "nominal_atomic_percent": {"Al": 25.05, "La": 6.17, "O": 61.46, "Ti": 7.32}, "how_its_cells_were_made": "The learned potential PET-MAD-S 1.6 cooled 6 melts of about 97 atoms (starting temperature 2800 to 3600 K) at 62 to 80 K/ps, with its pressure corrected to DFT's, to 45% of their starting temperature, and then to 300 K in a few ps. VASP, in r²SCAN+rVV10 without spin, then relaxed each glass's atoms and volume at 0 K. Springs kept the hot anions from pairing. So fast a quench leaves more disorder than a real glass has, and the composition may really crystallise or unmix.", "cells": 6, "density": {"method": "The volume that VASP's r²SCAN+rVV10 gave after the learned potential's quench.", "known_error": "It was 4% from the measured density (root mean square) in 45 oxide glasses and dense films.", "g_per_cm3": 3.98}, "thermal_conductivity": {"method": "Calculated by the harmonic theory of Allen and Feldman, in r²SCAN+rVV10 without spin, by our plane-wave PAW DFT code. That relaxed each cell's atoms again at its volume, to 0.003 eV/Å, and found its force constants by perturbation theory, at 500 eV and Γ. They were interpolated to 4×4×4 wavevectors, with the long-ranged forces of the Born charges. A mode's diffusivity sums its couplings to the others by the heat flux, and we gave that sum's delta function a Gaussian's standard deviation of 1.4 meV, which is four spacings of the lower half of the modes. The modes have Bose–Einstein statistics, and the structure is frozen at every temperature. Anharmonicity, the long free paths of sound waves, any electrons' heat and a film's interfaces are left out.", "known_error": "It usually reads low, and it failed its check on films. For about 55 bulk oxide glasses at room temperature, it gave a median 0.8 of the measured value, and 0.65 to 1.1 for eight in ten. About a quarter of those were measured as diffusivities, which we multiplied by our own heat capacities. For 19 oxide and nitride films the median was 0.8 too, but that range was 0.5 to 1.6, and it predicted the changes between one laboratory's films no better than assuming none. In–Zn and In–Ga–Zn oxides read 0.45 to 0.75, and no oxide of Hf or Zr could be checked. Other temperatures are nearly unchecked, and the cold values can be much lower still, as Si₃N₄'s was at 100 K.", "numerical_tests": "In tests on three to fourteen oxide cells each, other k-points, a higher cutoff or HSE06 moved the value at 300 K by under 2%. Twice the atoms moved Al₂O₃'s by 2%, and SiO₂'s by −1 ± 8%. VASP's force constants, with our own sum, agreed within 3% in two cells.", "at_300_k_w_per_m_k": 1.09, "its_standard_error_over_the_cells": 0.04, "by_cell_at_300_k_w_per_m_k": {"1": 0.949, "2": 1.03, "3": 1.11, "4": 1.09, "5": 1.2, "6": 1.16}, "thermal_diffusivity_at_300_k_mm2_per_s": 0.457, "by_temperature_w_per_m_k": {"100 K": 0.45, "150 K": 0.685, "200 K": 0.863, "250 K": 0.994, "300 K": 1.09, "400 K": 1.21, "500 K": 1.29, "600 K": 1.33}}, "minimum_thermal_conductivity": {"method": "Cahill and Pohl's formula, for comparison, with the speeds of sound from Voigt's averages of VASP's r²SCAN+rVV10 elastic constants. For those a learned potential proposed how the ions follow a strain.", "known_error": "For about 75 oxides and nitrides, the value at 300 K was a median 1.0 times the measured one, and 0.7 to 1.6 for eight in ten. Such cells' Young's moduli average about a fifth under the measured ones, so the speeds are probably a tenth low.", "longitudinal_and_transverse_speeds_km_per_s": [6.49, 3.44], "at_300_k_w_per_m_k": 1.2, "at_high_temperature_w_per_m_k": 1.4}, "thermodynamics": {"method": "Our harmonic sums over the same r²SCAN+rVV10 modes of our DFT code, at constant volume.", "known_error": "They weren't checked against measurements. They leave out anharmonicity, expansion, the glass transition and the configurational entropy.", "heat_capacity_j_per_g_k": {"100 K": 0.207, "150 K": 0.336, "200 K": 0.444, "250 K": 0.531, "300 K": 0.599, "400 K": 0.689, "500 K": 0.744, "600 K": 0.778}, "vibrational_entropy_at_300_k_j_per_k_and_mole_of_atoms": 16.0, "zero_point_energy_mev_per_atom": 81.8}, "vibrations": {"method": "Our sums over the same harmonic r²SCAN+rVV10 modes and Allen–Feldman diffusivities of our DFT code, with the cells pooled. A participation ratio is 1 where all atoms share a mode's energy equally.", "known_error": "They weren't checked against measurements. In four cells of various glasses, VASP's wavenumbers agreed within about 5 cm⁻¹ (root mean square). So small a cell describes the lowest band poorly, and overstates a localised mode's participation ratio.", "columns": ["per cent of the modes", "their mean diffusivity in mm²/s", "per cent of the conductivity at 300 K", "their mean participation ratio at Γ", "per cent of the infrared intensity at Γ, by the Born charges of every cell"], "by_wavenumber_per_cm": {"0 to 100": [5.5, 0.67, 11.6, 0.13, 0.9], "100 to 200": [13.5, 0.53, 21.8, 0.38, 4.0], "200 to 300": [15.4, 0.522, 22.7, 0.48, 7.0], "300 to 400": [14.8, 0.466, 17.5, 0.47, 11.8], "400 to 500": [11.9, 0.401, 10.5, 0.42, 14.1], "500 to 600": [10.5, 0.348, 6.7, 0.38, 15.3], "600 to 700": [10.2, 0.297, 4.6, 0.33, 19.2], "700 to 800": [8.5, 0.262, 2.7, 0.27, 15.9], "800 to 900": [7.2, 0.247, 1.7, 0.2, 8.7], "900 to 1000": [2.4, 0.197, 0.4, 0.08, 2.9], "1100 to 1200": [0.1, 0.017, 0.0, 0.02, 0.1]}}, "dielectric_response": {"method": "Perturbation theory in r²SCAN+rVV10 by our DFT code, on a shifted 2×2×2 mesh, with the ions' part from the harmonic modes at Γ. One soft mode can dominate that part in a cell, so these are medians over every cell.", "known_error": "These weren't themselves checked against measurements. In 356 oxide cells both constants were a median 2% above those of a method in VASP, whose static constant erred by about 25% against measured oxides. That one was 1.6 to 1.8 times too high for five of nine films with much La or Zr, and only 0.4 to 0.6 of the four highest measured constants, those of Nb₂O₅, SrTa₂O₆, LaLuO₃ and a bismuth borate.", "electronic_dielectric_constant": 3.47, "static_dielectric_constant": 13.5, "mean_born_charges_e": {"Al": 2.86, "La": 4.08, "O": -2.06, "Ti": 4.05}}, "run_times": ["r²SCAN+rVV10 relaxation, perturbation theory with a field and Allen–Feldman sums in our DFT code, 6 runs (96 to 101 atoms): 369 to 624 s each on 16 vCPUs (AMD EPYC, Intel Xeon)."]}